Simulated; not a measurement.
{"formula": "LaRh6Si3Sb", "space_group": "P-6m2", "property": "Mössbauer parameters", "of": {"nucleus": "121Sb"}, "method": {"name": "r²SCAN", "program": "dft", "known_error": "In our tests its isomer shifts missed 16 measured ones by 0.5 mm/s on average, and its quadrupole couplings missed 83 measured ones of various elements, three of them Sb's, by 10% in the median."}, "notes": ["The parameters are for atoms at rest. Velocities are for the γ ray of 37.13 keV. The coupling is eQVzz, for the ground level's tabulated quadrupole moment Q of −543 mb (Stone, IAEA, INDC(NDS)-0833, 2021).", "The isomer shift is against InSb, from the density at the nucleus by a straight line that is fitted to the measured shifts of 16 sites. In our tests that line put InSb itself at +0.47 mm/s, and not at zero. How well it ranks similar crystals hasn't been tested.", "Spin–orbit coupling is left out, which can move the gradients at and beside Sb. In our tests it moved some heavy elements' by next to nothing, and Bi's in Bi₂Se₃ by over half."], "structure": {"cell": {"a": 7.204, "c": 3.863}, "sites": [["La", "1a", 0, 0, 0], ["Rh", "3j", 0.5391, 0.4609, 0], ["Rh", "3k", 0.1913, 0.8087, 0.5], ["Si", "3k", 0.797, 0.203, 0.5], ["Sb", "1c", "1/3", "2/3", 0]], "relaxed_in": "r²SCAN", "starting_structure": "a calculated one from the Open Quantum Materials Database"}, "values": {"sites": {"Sb": {"isomer_shift_mm_per_s": 2.85, "quadrupole_coupling_mm_per_s": -1.27, "Vzz_1e21_V_per_m2": 2.9, "asymmetry": 0, "Vzz_axis": "along c"}}}, "ground_state": {"method": "r²SCAN", "program": "dft", "energy_above_hull_meV_per_atom": 76, "magnetic_order": "none"}, "notes_on_the_results": {"notes": ["By Löwdin's projections, Sb's valence shell holds 1.46 s and 3.21 p electrons, of which the p orbital along the axis of Vzz holds 1.05 electrons, and the two across it 1.08 each on average. These counts move charge from anions to cations, so they compare only between sites with like neighbours, and to about 0.03 electron. In our tests an imbalance of under 0.2 electron followed the gradient poorly. In a few test crystals an s electron was worth about −19 mm/s of shift, and a p electron +1."]}, "run_times": {"this_property": ["r²SCAN single point with electric field gradients (11 atoms, 1,377 k-points): 12 s on 16 vCPUs (AMD EPYC).", "r²SCAN single point with electric field gradients (11 atoms, 637 k-points): 25 s on 4 vCPUs (AMD EPYC).", "r²SCAN single point (11 atoms, 637 k-points): 25 s on 4 vCPUs (AMD EPYC).", "Together these used 6.5 vCPU-minutes."]}}